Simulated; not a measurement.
{"formula": "RbTlMgCl4", "space_group": "P2_1/m", "property": "band gap", "method": {"name": "HSE06, without phonons or spin–orbit coupling, but for the values that name the coupling", "program": "dft", "known_error": "In our tests on ten halides of Tl or Pb, HSE06 without spin–orbit coupling missed the measured gap by 0.3 eV on average, either way."}, "notes": ["HSE06's band edges were sought on its k-mesh, at points where the ground state's bands lie at or near their edges, and where its own levels pointed to a narrower gap. So a place that symmetry doesn't fix is usually taken from those bands, and is only rough.", "The change that spin–orbit coupling makes to the gap is from HSE06 made self-consistent with it.", "In our tests on five halides of Tl or Pb, HSE06's gap with the coupling was 0.4 to 1.0 eV narrower than the measured one.", "Coordinates of k are in the reciprocal axes of the conventional cell."], "structure": {"cell": {"a": 6.645, "b": 7.068, "c": 9.456, "beta": 111.52}, "sites": [["Rb", "2e", 0.1725, 0.25, 0.4102], ["Tl", "2e", 0.3265, 0.25, 0.9797], ["Mg", "2e", 0.705, 0.25, 0.7849], ["Cl", "2e", 0.8846, 0.25, 0.0489], ["Cl", "2e", 0.941, 0.25, 0.6573], ["Cl", "4f", 0.524, 0.4914, 0.2823]], "relaxed_in": "r²SCAN+rVV10", "starting_structure": "a calculated one from the Alexandria database"}, "values": {"band_gap_eV": 4.85, "gap_type": "direct", "valence_top_at": "near k = (0.5, 0.3, 0)", "conduction_bottom_at": "near k = (0.5, 0.3, 0)", "least_direct_gap_eV": 4.85, "band_gap_with_spin_orbit_eV": 4.55, "least_direct_gap_with_spin_orbit_eV": 4.55}, "ground_state": {"method": "r²SCAN+rVV10", "program": "dft", "energy_above_hull_meV_per_atom": 55, "band_gap_eV": 4.27, "band_gap_with_spin_orbit_eV": 3.95, "magnetic_order": "none"}, "notes_on_the_results": {"notes": ["The valence bands are as high at a point near k = (0.5, 0.13, 0), to within 0.01 eV."]}, "run_times": {"this_property": ["HSE06 single point with band energies, 2 runs (14 atoms): 13 s (12 k-points, bands at 2 k-points) and 21 s (18 k-points, bands at 10 k-points) on 16 vCPUs (Intel Xeon).", "HSE06+SOC single point with band energies (14 atoms, 12 k-points, bands at 2 k-points): 97 s on 16 vCPUs (Intel Xeon).", "Together these used 35 vCPU-minutes."]}}